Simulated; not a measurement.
{"formula": "SrCu5As2", "space_group": "Immm", "property": "electric field gradients and quadrupole couplings", "method": {"name": "r²SCAN", "program": "dft", "known_error": "In our tests on 74 crystals, 83 quadrupole couplings of various elements lay typically 10% from the measured ones, and within 25% four times in five, though small ones can be far off."}, "notes": ["The gradients are for atoms at rest. Vzz is the tensor's principal value of largest size. A coupling is the size of eQVzz/h, for the isotope's tabulated quadrupole moment Q (Stone, IAEA, INDC(NDS)-0833, 2021). A site's number counts its element's sites in the structure's order."], "caution": "Some of these results are doubtful; see the notes after them.", "values": {"sites": {"Sr": {"Vzz_1e21_V_per_m2": -1.57, "asymmetry": 0.84, "isotope": "87Sr", "quadrupole_coupling_size_MHz": 11.6, "highest_NQR_line_MHz": 1.82}, "Cu1": {"Vzz_1e21_V_per_m2": 4.43, "asymmetry": 0.2, "Vzz_axis": "along b", "isotope": "63Cu", "quadrupole_coupling_size_MHz": 23.6, "highest_NQR_line_MHz": 11.9}, "Cu2": {"Vzz_1e21_V_per_m2": -1.54, "asymmetry": 0.65, "Vzz_axis": "towards a neighbouring Cu", "isotope": "63Cu", "quadrupole_coupling_size_MHz": 8.22, "highest_NQR_line_MHz": 4.39}, "As": {"Vzz_1e21_V_per_m2": -1.15, "asymmetry": 0.21, "isotope": "75As", "quadrupole_coupling_size_MHz": 8.62, "highest_NQR_line_MHz": 4.34}}}, "structure": {"cell": {"a": 4.069, "b": 6.794, "c": 9.359}, "sites": [["Sr", "2a", 0, 0, 0], ["Cu", "2d", 0.5, 0, 0.5], ["Cu", "8l", 0, 0.1761, 0.3613], ["As", "4j", 0.5, 0, 0.2485]], "relaxed_in": "r²SCAN", "starting_structure": "a calculated one from the Alexandria database"}, "ground_state": {"method": "r²SCAN", "program": "dft", "energy_above_hull_meV_per_atom": 101, "magnetic_order": "none"}, "notes_on_the_results": {"notes": ["By Löwdin's projections, Cu1's d orbitals hold 9.75 electrons, and dxy + dx²−y² − (dxz + dyz)/2 − dz² is −0.06, with z along the axis of Vzz; Cu2's d orbitals hold 9.76 electrons, and dxy + dx²−y² − (dxz + dyz)/2 − dz² is +0.04, with z along the axis of Vzz. These counts move charge from anions to cations, so they compare only between sites with like neighbours, and to about 0.03 electron. A positive imbalance makes Vzz more positive, but uneven p orbitals, which aren't counted, often outweigh it.", "At Sr and As, a coarser mesh of k-points may change the gradient by up to a quarter, or by 0.04 × 10²¹ V/m² where it is small.", "Where the asymmetry is near 1, Vzz's sign and axis say little."]}, "run_times": {"this_property": ["r²SCAN single point with electric field gradients, 2 runs (8 atoms): 26 s (1,536 k-points) and 42 s (2,880 k-points) on 16 vCPUs (Intel Xeon).", "r²SCAN single point (8 atoms, 720 k-points): 60 s on 4 vCPUs (Intel Xeon).", "Together these used 22 vCPU-minutes."]}}